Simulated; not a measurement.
{"formula": "CePO4", "space_group": "P2_1/c", "property": "relaxed structure and ground state", "method": {"name": "r²SCAN+D3", "program": "dft", "in_general": "The crystal is relaxed with density functional theory in a plane-wave PAW code, using r²SCAN+D3, with spin. That is r²SCAN, a meta-GGA functional, with the D3(BJ) correction for dispersion forces. DFT starts from a learned potential's guess (PET-MAD or PET-OMat) where that lies near the starting structure, and from the starting structure too where the guess goes far. A few collinear magnetic orders are tried wherever a moment survives, and the relaxation keeps the starting symmetry unless such an order lowers it. All this is at 0 K, for perfectly ordered crystals, without zero-point energy, spin–orbit coupling or a Hubbard U. D3 adds an attraction between pairs of atoms, whose strength goes by their elements and their numbers of neighbours. It is used with Becke–Johnson damping and without its three-body term. D4 has one, but its pair terms differ too, since they depend on charges and have other fitted numbers. In the binding between layers, chains or molecules, that difference outweighed the triples in about half of 38 crystals that we compared. For some elements the pairs' strength can change abruptly with the number of neighbours, which put steps of up to 75 meV per atom in the energies of their measured crystals as we scaled the cells. Such steps turned up with Cr, Mn, Fe, Co, Ni, Ge, Mo, Tc, Ru, Pd, In, Sn, W, Re, Tl and Pb, though seldom with some of them."}, "notes": ["r²SCAN leaves the 4f electron of trivalent Ce at the Fermi level, which can make an insulator a metal. A partly filled 4f shell has several states in r²SCAN, and a calculation can end in one that is up to 0.1 eV per atom above the lowest."], "caution": "Some of these results are doubtful; see the notes after them.", "values": {"volume_Å3_per_atom": 12.46, "density_g_per_cm3": 5.22, "formation_energy_eV_per_atom": -3.272, "band_gap_eV": 0.94, "least_direct_gap_eV": 0.94, "magnetic_order": "ferromagnetic", "net_spin_moment_μB_per_formula_unit": 1.0, "largest_atomic_spin_moment_μB": 0.95}, "structure": {"cell": {"a": 6.457, "b": 7.019, "c": 8.195, "beta": 126.4}, "sites": [["Ce", "4e", 0.1821, 0.1595, 0.2836], ["P", "4e", 0.3079, 0.6638, 0.1947], ["O", "4e", 0.116, 0.6679, 0.6173], ["O", "4e", 0.194, 0.5065, 0.2502], ["O", "4e", 0.3313, 0.6069, 0.0249], ["O", "4e", 0.4162, 0.2146, 0.1277]], "relaxed_in": "r²SCAN+D3", "starting_structure": "a measured one from the Crystallography Open Database", "before_relaxation": {"space_group": "P2_1/c", "cell": {"a": 6.465, "b": 7.016, "c": 8.215, "beta": 126.52}, "sites": [["Ce", "4e", 0.1817, 0.1591, 0.2818], ["P", "4e", 0.3077, 0.6635, 0.1953], ["O", "4e", 0.1171, 0.668, 0.6189], ["O", "4e", 0.195, 0.5055, 0.2492], ["O", "4e", 0.3297, 0.6054, 0.0255], ["O", "4e", 0.416, 0.2164, 0.1268]]}}, "measured": ["Measured at an unlisted temperature: a = 6.465 Å, b = 7.016 Å, c = 8.215 Å and β = 126.52° (Ni et al., American Mineralogist 80, 21, 1995; COD 9001648). The relaxed volume is 0.2% smaller. In the measured cell, the relaxed fractional coordinates put every atom within 0.02 Å of its measured place."], "notes_on_the_results": {"notes": ["Relaxed CePO₄: space group P2_1/c, 24 atoms in the primitive cell, 12.46 Å³ per atom, 5.22 g/cm³", "Neighbours: Ce has 9 O at 2.44 to 2.77 Å [1 more O at 3.18 Å]. P has 4 O (1 at 1.53, 2 at 1.54 and 1 at 1.55 Å). O1 has 1 P at 1.55 Å and 3 Ce (1 at 2.58, 1 at 2.65 and 1 at 2.77 Å). O2 has 1 P at 1.54 Å and 2 Ce at 2.46 and 2.52 Å. O3 has 1 P at 1.54 Å and 2 Ce at 2.46 and 2.57 Å. O4 has 1 P at 1.53 Å and 2 Ce at 2.44 and 2.52 Å.", "Formation energy: −3.272 eV per atom, from fcc Ce (space group Fm-3m), black P (space group Cmce; measured enthalpies usually start from red P or else from white P, which lies higher) and O₂ molecules.", "Magnetism: undecided, since the lowest states are too close to rank with confidence. One has opposed spins and no net moment, and the results here are for another, which is ferromagnetic, with a net moment of 1.00 μB per formula unit (μ₀M = 0.156 T). The moments within atomic spheres, whose radii are about 0.4 of each atom's shortest bond and so grow with it, are Ce 0.95 μB.", "This is the lowest state found from 14 collinear starts. On the structure relaxed from parallel spins, rougher runs with fewer k-points give the states these energies in meV per Ce, by the share of Ce–Ce pairs that are opposed: half at 4.08 Å, half at 4.14 Å, half at 4.29 Å and half at 5.36 Å, −0.9; half at 4.08 Å, all at 4.14 Å, half at 4.29 Å and half at 5.36 Å, −0.8; half at 4.08 Å, none at 4.14 Å, half at 4.29 Å and half at 5.36 Å, −0.8; none at 4.08 Å, all at 4.14 Å, none at 4.29 Å and all at 5.36 Å, −0.6; all at 4.08 Å, all at 4.14 Å, all at 4.29 Å and none at 5.36 Å, −0.2; parallel, 0. With the full k-points, and relaxed only where that promised a gain, the best other state lies 0.1 meV per Ce higher. The gap depends on the order: in r²SCAN+D3 and on the same k-points, the other state, with opposed spins and no net moment, has a gap that is 0.05 eV wider. In the rougher runs, an opposed order at −0.2 meV per Ce has a gap in r²SCAN+D3 that is 0.11 eV wider than parallel spins'. The list leaves out further states, from −0.3 up.", "Band gap (r²SCAN+D3): 0.94 eV, direct, at the zone-boundary point k = (0.5, 0, 0). Both edges belong to the majority spin. Here k is in the reciprocal axes of the conventional cell."]}, "run_times": {"this_calculation": ["The learned potential PET-MAD, first guess at the structure, which DFT may not use (24 atoms): 14 s on 4 vCPUs (AMD EPYC).", "r²SCAN+D3 single point, 22 runs (spin-polarised): from 22 s (24 atoms, 40 k-points, light settings) to 17 min (24 atoms, 126 k-points) on 16 vCPUs, summing to 70 min.", "r²SCAN+D3 single point (24 atoms, 40 k-points, light settings): 51 s on 4 vCPUs (Intel Xeon).", "r²SCAN+D3 single point, 2 runs (48 atoms, spin-polarised): 11 min (75 k-points) and 13 min (72 k-points) on 32 vCPUs (Intel Xeon).", "r²SCAN+D3 relaxation, with its SCF unconverged, 3 runs (spin-polarised): from 78 s (24 atoms, 60 k-points) to 7.9 min (48 atoms, 72 k-points) on 16 vCPUs (AMD EPYC), summing to 16 min.", "r²SCAN+D3 relaxation (24 atoms, 60 k-points, spin-polarised, 7 steps): 5.2 min on 16 vCPUs (AMD EPYC).", "r²SCAN+D3 relaxation, 3 runs (spin-polarised, 6 steps): from 11 min (24 atoms, 144 k-points) to 57 min (48 atoms, 72 k-points) on 32 vCPUs, summing to 92 min.", "r²SCAN+D3 single point, with its SCF unconverged (48 atoms, 72 k-points, spin-polarised): 5.5 min on 16 vCPUs (AMD EPYC).", "r²SCAN+D3 single point with band energies, 2 runs (24 atoms, 144 k-points, spin-polarised): 3.1 min (bands at 42 k-points) and 3.6 min (bands at 162 k-points) on 16 vCPUs (AMD EPYC).", "s-dftd3, D3 dispersion energies at several volumes (24 atoms): 1 s on 4 vCPUs (Intel Xeon).", "Together these used 89 vCPU-hours."]}}